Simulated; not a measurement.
{"formula": "InSb", "space_group": "F-43m", "property": "an insulator's optical gap, which is its quasiparticle gap less the exciton's binding", "method": {"name": "G₀W₀ with the Wannier–Mott model, starting from the crystal as relaxed in r²SCAN+rVV10", "program": "dft", "as_run": ["Optical gap by G₀W₀, with the Wannier–Mott model in place of the Bethe–Salpeter equation, in the DFT code, from r²SCAN's states on its structure from r²SCAN+rVV10. Spin–orbit coupling, phonons and the ions' screening are left out."], "by_quantity": ["optical gap: G₀W₀ and the Wannier–Mott model, for the lowest exciton, which may be dark or indirect; with the binding by the Wannier–Mott model"], "in_general": "The lowest singlet exciton's binding energy is taken off G₀W₀'s gap from r²SCAN, which copper can make 1 eV too low. Spin–orbit coupling, phonons and the ions' screening are left out. The result missed 45 measured optical gaps above 3 eV by 0.4 eV on average, against HSE06's 0.8. It was 0.3 eV too high in d⁰ and f⁰ oxides under 5 eV, probably partly because our basis is incomplete, and averaged 0.3 too low above 5 eV. The DFT code calculates the quasiparticle levels and solves the equation. Our own scripts extrapolate both in k-points and basis, subtract the binding from the gap, and use the Wannier–Mott formula for an exciton that is too wide.", "caveats": ["No parameter was fitted to measurement, but r²SCAN is G₀W₀'s usual start here because it came nearest to measured gaps in tests, which may have included this crystal."]}, "notes": ["Optical gap by G₀W₀, with the Wannier–Mott model in place of the Bethe–Salpeter equation, in the DFT code, from r²SCAN's states on its structure from r²SCAN+rVV10. Spin–orbit coupling, phonons and the ions' screening are left out."], "caution": "Some of these results are doubtful; see the notes after them.", "values": {"optical_gap_by_G₀W₀_and_the_Wannier–Mott_model_in_eV": "0.25 (with the binding by the Wannier–Mott model)", "energy_of_the_lowest_direct_exciton_by_G₀W₀_and_the_Wannier–Mott_model_in_eV": 0.25, "excess_of_the_least_direct_gap_over_the_band_gap_by_G₀W₀_before_the_exciton_in_eV": 0, "binding_energy_of_the_exciton_that_the_optical_gap_counts_in_eV": "0.0 (by the Wannier–Mott model)", "band_gap_by_G₀W₀_before_the_exciton_in_eV": 0.25, "is_found_to_have_a_dark_or_weak_lowest_exciton_with_no_bright_line_within_0.4_eV_(counted_as_no_if_its_brightness_isn't_calculated)": false}, "structure": {"cell": {"a": 6.522}, "sites": [["In", "4a", 0, 0, 0], ["Sb", "4c", 0.25, 0.25, 0.25]], "relaxed_in": "r²SCAN+rVV10", "starting_structure": "a measured one from the Crystallography Open Database"}, "notes_on_the_results": {"notes": ["Band gap by G₀W₀: 0.25 eV, direct, at Γ.", "The bands' curvature at r²SCAN's least direct gap suggests an exciton with a radius of 997 Å, too wide for the equation's k-meshes, so the equation wasn't tried. The Wannier–Mott model stands in, with r²SCAN's masses and an electronic permittivity of 16.34 by perturbation theory. It gives a binding energy of 0.00 eV. The exciton's brightness isn't calculated.", "Optical gap: 0.25 eV, with a numerical error of about 0.06 eV.", "In r²SCAN the edge states lie only 0.12 eV apart, which screens too strongly, so one step of GW from it is unreliable.", "Spin–orbit coupling on In and Sb can narrow the gap by tenths of an eV or more where their p or d states form a band edge, above all a degenerate one. It leaves r²SCAN with little or no gap, so its effect isn't estimated."], "on_the_method": {"caveats": ["The bands' curvature at r²SCAN's least direct gap suggests an exciton with a radius of 997 Å, too wide for the equation's k-meshes, so the equation wasn't tried. The Wannier–Mott model stands in, with r²SCAN's masses and an electronic permittivity of 16.34 by perturbation theory. It gives a binding energy of 0.00 eV."], "uncertainty_of_the_calculation": {"optical gap": "0.06 eV"}}}, "run_times": {"this_calculation": ["G₀W₀@r²SCAN quasiparticle energies with their ground state, 6 runs (2 atoms): from 3 s (2×2×2 k-mesh, 171 bands, 100 eV screening cutoff) to 9.7 min (3×3×3 k-mesh, 1,281 bands, 400 eV screening cutoff) on 4 vCPUs (Intel Xeon), summing to 12 min.", "G₀W₀@r²SCAN quasiparticle energies with their ground state (2 atoms, 3×3×3 k-mesh, 2,335 bands, 600 eV screening cutoff): 28 min on 16 vCPUs (Intel Xeon).", "r²SCAN+rVV10 single point with band energies (2 atoms, 7×7×7 k-mesh, bands at 12 k-points): 3 s on 4 vCPUs (AMD EPYC).", "r²SCAN single point, 2 runs (2 atoms): 2 s (5×5×5 k-mesh) and 2 s (8×8×8 k-mesh) on 4 vCPUs (Intel Xeon).", "r²SCAN single point with band energies, 5 runs (2 atoms): from 2 s (7×7×7 k-mesh, bands at 2 k-points) to 3 s (8×8×8 k-mesh, bands at 53 k-points) on 4 vCPUs (Intel Xeon), summing to 12 s.", "r²SCAN DFPT permittivity and Born charges with their ground state (2 atoms, 10×10×10 k-mesh, 12×12×12 non-uniform k-mesh for the field's response in a reduced basis): 60 s on 4 vCPUs (Intel Xeon).", "r²SCAN+SOC single point with band energies (2 atoms, 6×6×6 k-mesh, with a search for the band edges over many further k-points): 9 s on 4 vCPUs (Intel Xeon).", "Together these used 8.3 vCPU-hours."]}}